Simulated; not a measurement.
{"material": "amorphous Al₀.₅Y₀.₅O₁.₂₉N₀.₁₄ on Ge", "family": "amorphous insulators on silicon, germanium and other cubic channels", "design": {"channel": "Ge", "host": "Al", "guest": "Y", "share": 0.5, "nitrogen": 0.1}, "what": "one cell of amorphous Al₀.₅Y₀.₅O₁.₂₉N₀.₁₄", "formula": "Al23Y23N6O60", "method": "Quenched from the melt with the learned potential PET-MAD, which also gave the vibrations, and relaxed with its cell in r²SCAN (our DFT code). The gap with vibrations is from one snapshot, so its difference from the gap at rest is noisy. A gap is at Γ. It passes over one filled level for every 20 anions, and up to as many empty ones that are spread over fewer than ten atoms. The optical permittivity is from r²SCAN in VASP.", "check_against_measurements": {"summary": "This method failed its check, against internal photoemission from one group on 12 channels and photoemission from seven groups on silicon. Between channels, a change in the insulator's conduction edge over the channel's valence edge was 0.68 eV off (root mean square), where 0.5 was allowed and predicting no change gives 0.70. A change of insulator was 0.69 eV off for electrons, against 0.64, and 0.87 for holes, against 0.92. Without silica, both were about twice as far off as predicting no change. Against internal photoemission, the conduction edges of insulators other than silica lay 0.5 eV too low on silicon, on average, and 0.5 eV too high on germanium. Barriers for holes were 0.7 eV too high on average, and Al₂O₃'s and HfO₂'s on silicon 0.9 to 2.3 eV too high. Nine of the alloy channels weren't compared, SiGe among them. The channel's gap, which the barrier for electrons subtracts, is unchecked, as are the density, the permittivity and the bonds.", "properties": {}}, "caveats": ["By our own rule, a cell is partly crystallised if its cations' strongest Bragg peak is over half a perfect crystal's. Glassy ones have 0.15 to 0.4 of it, and some lie between.", "The hybrid's gaps of these glasses can miss those of real films by about 2 eV either way. Silica's is 9.9 eV against a measured 8.9 (Afanas'ev and Stesmans, 2000)."], "quench_ps": 13.8, "partly_crystallised": false, "density_g_cm3": 4.17, "optical_permittivity_zz": 3.482, "gap_ev": {"r2scan": 3.94, "hse06": 4.837, "dielectric_dependent_pbe0": 5.893, "dielectric_dependent_pbe0_with_vibrations": 5.72}, "cations": {"Al": {"anions_around": 4.261, "median_bond_angstrom": 1.806}, "Y": {"anions_around": 6.478, "median_bond_angstrom": 2.325}}, "largest_force_left_ev_angstrom": 0.049, "structure_from_learned_potential": {"lattice_angstrom": [[11.45, 0.0, 0.0], [0.0, 11.45, 0.0], [0.0, 0.0, 11.45]], "sites_fractional": [["O", 0.8303, 0.7345, 0.6905], ["O", 0.9644, 0.213, 0.3619], ["O", 0.0289, 0.6164, 0.7401], ["O", 0.593, 0.7043, 0.7668], ["Al", 0.5008, 0.5856, 0.709], ["Al", 0.9219, 0.6112, 0.6274], ["Al", 0.9709, 0.0496, 0.3606], ["Al", 0.9549, 0.3569, 0.7204], ["O", 0.1307, 0.413, 0.038], ["Y", 0.6785, 0.7391, 0.5698], ["N", 0.9448, 0.1267, 0.0826], ["Y", 0.6728, 0.0232, 0.4059], ["Y", 0.0387, 0.3082, 0.1592], ["O", 0.5073, 0.8546, 0.509], ["O", 0.9656, 0.7738, 0.8965], ["Y", 0.541, 0.9917, 0.6592], ["Al", 0.4993, 0.8707, 0.1243], ["O", 0.7137, 0.9334, 0.5791], ["N", 0.99, 0.0365, 0.5186], ["Al", 0.0506, 0.7641, 0.7678], ["O", 0.5133, 0.1955, 0.9786], ["Al", 0.7512, 0.4729, 0.0618], ["O", 0.1451, 0.6879, 0.0602], ["Al", 0.722, 0.4681, 0.5755], ["O", 0.2197, 0.5237, 0.858], ["O", 0.4544, 0.9973, 0.0522], ["Al", 0.9107, 0.5989, 0.3894], ["Y", 0.8114, 0.2339, 0.9636], ["O", 0.3542, 0.5351, 0.1898], ["O", 0.6392, 0.1962, 0.324], ["O", 0.8582, 0.4676, 0.6605], ["O", 0.5088, 0.0926, 0.4997], ["O", 0.4866, 0.9093, 0.8195], ["Al", 0.5251, 0.7989, 0.3678], ["O", 0.1865, 0.7169, 0.3028], ["O", 0.0171, 0.401, 0.8515], ["O", 0.1658, 0.2231, 0.8208], ["O", 0.3579, 0.0693, 0.2516], ["O", 0.8986, 0.7006, 0.2778], ["Y", 0.0347, 0.5753, 0.9461], ["Y", 0.3627, 0.5045, 0.9925], ["Y", 0.795, 0.3097, 0.317], ["O", 0.2432, 0.0204, 0.9174], ["Y", 0.326, 0.1621, 0.0068], ["O", 0.3809, 0.6929, 0.9064], ["N", 0.5669, 0.9148, 0.2661], ["O", 0.0812, 0.918, 0.0457], ["O", 0.807, 0.6045, 0.5053], ["Y", 0.7677, 0.7344, 0.8796], ["O", 0.2635, 0.17, 0.4357], ["Y", 0.8726, 0.9557, 0.6852], ["Al", 0.1693, 0.3661, 0.8894], ["Y", 0.5259, 0.1454, 0.1772], ["O", 0.6918, 0.3821, 0.9529], ["O", 0.4145, 0.692, 0.3544], ["O", 0.2502, 0.5062, 0.4163], ["O", 0.4468, 0.3985, 0.3817], ["Y", 0.2527, 0.8402, 0.9814], ["Al", 0.0755, 0.0483, 0.1264], ["O", 0.1964, 0.7725, 0.8065], ["Y", 0.5286, 0.2843, 0.5028], ["Al", 0.142, 0.07, 0.8165], ["O", 0.3767, 0.2854, 0.1953], ["Al", 0.512, 0.7725, 0.8839], ["O", 0.3272, 0.3347, 0.9248], ["O", 0.2251, 0.8792, 0.4937], ["O", 0.6696, 0.5395, 0.1779], ["Y", 0.0875, 0.4171, 0.4394], ["O", 0.9327, 0.4559, 0.3358], ["N", 0.6393, 0.1259, 0.7654], ["O", 0.4826, 0.4952, 0.8297], ["Y", 0.2348, 0.2244, 0.6242], ["Al", 0.32, 0.4205, 0.2943], ["O", 0.0277, 0.6065, 0.4988], ["O", 0.7067, 0.0987, 0.0817], ["Al", 0.1168, 0.9522, 0.5725], ["O", 0.797, 0.1894, 0.5398], ["O", 0.3676, 0.7886, 0.1363], ["O", 0.7947, 0.9273, 0.8714], ["Al", 0.2687, 0.1966, 0.2742], ["Al", 0.8298, 0.0297, 0.1434], ["Y", 0.7339, 0.7356, 0.1776], ["Al", 0.2817, 0.6474, 0.7911], ["Al", 0.7368, 0.2187, 0.6819], ["Al", 0.954, 0.1926, 0.5253], ["O", 0.5913, 0.561, 0.586], ["O", 0.4117, 0.2766, 0.6582], ["O", 0.0302, 0.8484, 0.6462], ["Y", 0.2403, 0.6811, 0.4852], ["Al", 0.9421, 0.9214, 0.9532], ["O", 0.0667, 0.9791, 0.2661], ["O", 0.8445, 0.3587, 0.1254], ["Y", 0.5247, 0.3081, 0.8218], ["N", 0.0451, 0.3044, 0.5955], ["N", 0.6057, 0.7943, 0.0158], ["O", 0.8612, 0.2418, 0.7693], ["O", 0.6515, 0.7108, 0.3663], ["Al", 0.3154, 0.6803, 0.2305], ["Y", 0.6092, 0.0177, 0.9306], ["O", 0.0036, 0.0079, 0.8341], ["O", 0.8314, 0.0206, 0.2986], ["O", 0.8591, 0.8819, 0.0959], ["Y", 0.3573, 0.9986, 0.4196], ["O", 0.1945, 0.0443, 0.6716], ["O", 0.1765, 0.1618, 0.1437], ["Y", 0.5646, 0.5366, 0.3394], ["Y", 0.0488, 0.7881, 0.196], ["O", 0.6873, 0.4134, 0.4322], ["O", 0.8321, 0.5982, 0.0093], ["O", 0.6529, 0.3463, 0.6534], ["O", 0.1828, 0.3356, 0.29], ["O", 0.3582, 0.6339, 0.6599]]}, "structure_after_r2scan": {"lattice_angstrom": [[11.377, -0.158, 0.402], [-0.158, 11.611, 0.089], [0.402, 0.089, 11.198]], "sites_fractional": [["O", 0.8378, 0.7357, 0.6946], ["O", 0.9707, 0.2075, 0.3593], ["O", 0.0246, 0.6125, 0.7452], ["O", 0.6041, 0.6801, 0.7855], ["Al", 0.503, 0.5748, 0.7239], ["Al", 0.9155, 0.6094, 0.6361], ["Al", 0.9656, 0.0463, 0.3621], ["Al", 0.9371, 0.3494, 0.7259], ["O", 0.1355, 0.4097, 0.0353], ["Y", 0.6777, 0.7473, 0.5853], ["N", 0.9513, 0.1384, 0.0884], ["Y", 0.6619, 0.0181, 0.4219], ["Y", 0.0457, 0.3094, 0.1737], ["O", 0.5204, 0.8589, 0.5351], ["O", 0.9683, 0.7783, 0.8953], ["Y", 0.4454, 0.989, 0.6681], ["Al", 0.4957, 0.8711, 0.1276], ["O", 0.7598, 0.9146, 0.5439], ["N", 0.0067, 0.0414, 0.5205], ["Al", 0.0613, 0.7584, 0.7655], ["O", 0.5197, 0.1882, 0.9597], ["Al", 0.7601, 0.4788, 0.0977], ["O", 0.1344, 0.6887, 0.0526], ["Al", 0.7174, 0.4634, 0.5869], ["O", 0.2138, 0.5053, 0.8478], ["O", 0.444, 0.9697, 0.025], ["Al", 0.908, 0.6013, 0.3919], ["Y", 0.8342, 0.253, 0.9778], ["O", 0.345, 0.5562, 0.1917], ["O", 0.6408, 0.2043, 0.3204], ["O", 0.848, 0.4661, 0.6751], ["O", 0.4853, 0.0834, 0.486], ["O", 0.4928, 0.8798, 0.814], ["Al", 0.5157, 0.8014, 0.3918], ["O", 0.1728, 0.7131, 0.3156], ["O", 0.9956, 0.3778, 0.8658], ["O", 0.1507, 0.2205, 0.7929], ["O", 0.3981, 0.1254, 0.205], ["O", 0.8967, 0.705, 0.2803], ["Y", 0.0329, 0.5659, 0.9505], ["Y", 0.3412, 0.471, 0.0108], ["Y", 0.8025, 0.3037, 0.3357], ["O", 0.2718, 0.0204, 0.8784], ["Y", 0.3421, 0.1325, 0.0128], ["O", 0.3785, 0.6765, 0.9215], ["N", 0.5477, 0.9113, 0.2761], ["O", 0.0943, 0.9315, 0.0365], ["O", 0.8005, 0.6007, 0.5144], ["Y", 0.7713, 0.7327, 0.8915], ["O", 0.2712, 0.1717, 0.4041], ["Y", 0.8866, 0.9343, 0.6738], ["Al", 0.1619, 0.3495, 0.8813], ["Y", 0.5617, 0.2366, 0.1443], ["O", 0.6774, 0.3663, 0.0368], ["O", 0.4046, 0.6981, 0.3726], ["O", 0.2566, 0.5158, 0.4354], ["O", 0.4514, 0.3976, 0.3714], ["Y", 0.2681, 0.8434, 0.9709], ["Al", 0.0761, 0.0542, 0.1267], ["O", 0.2066, 0.7614, 0.8025], ["Y", 0.5257, 0.2726, 0.4892], ["Al", 0.1555, 0.07, 0.801], ["O", 0.3776, 0.3371, 0.1629], ["Al", 0.5162, 0.7542, 0.8979], ["O", 0.3111, 0.3032, 0.9176], ["O", 0.2506, 0.8904, 0.4714], ["O", 0.6848, 0.5551, 0.2125], ["Y", 0.0855, 0.4353, 0.4471], ["O", 0.9359, 0.4597, 0.3433], ["N", 0.5949, 0.1043, 0.7256], ["O", 0.4751, 0.4743, 0.8393], ["Y", 0.2211, 0.2241, 0.5921], ["Al", 0.3248, 0.4441, 0.301], ["O", 0.0215, 0.6117, 0.5026], ["O", 0.7118, 0.1076, 0.0672], ["Al", 0.1364, 0.9554, 0.5559], ["O", 0.7949, 0.1881, 0.5335], ["O", 0.3482, 0.8088, 0.1527], ["O", 0.7978, 0.9276, 0.8632], ["Al", 0.2848, 0.2273, 0.2525], ["Al", 0.8257, 0.0396, 0.1409], ["Y", 0.7285, 0.7492, 0.1965], ["Al", 0.2867, 0.6348, 0.8024], ["Al", 0.7154, 0.2041, 0.6779], ["Al", 0.9541, 0.1908, 0.5245], ["O", 0.5891, 0.5534, 0.591], ["O", 0.3902, 0.2753, 0.6372], ["O", 0.0611, 0.8365, 0.6316], ["Y", 0.2279, 0.6926, 0.5001], ["Al", 0.9488, 0.9224, 0.9468], ["O", 0.0643, 0.9766, 0.2651], ["O", 0.8668, 0.3728, 0.1396], ["Y", 0.4857, 0.2933, 0.7991], ["N", 0.0318, 0.3079, 0.593], ["N", 0.6059, 0.7846, 0.0286], ["O", 0.8293, 0.237, 0.7747], ["O", 0.6456, 0.7222, 0.3845], ["Al", 0.3123, 0.6912, 0.2459], ["Y", 0.6123, 0.0154, 0.9081], ["O", 0.0178, 0.0015, 0.8206], ["O", 0.8253, 0.0256, 0.3002], ["O", 0.8593, 0.8948, 0.0925], ["Y", 0.3691, 0.0111, 0.3593], ["O", 0.2211, 0.042, 0.6519], ["O", 0.1833, 0.1647, 0.1474], ["Y", 0.5728, 0.5434, 0.3791], ["Y", 0.0543, 0.7898, 0.195], ["O", 0.6878, 0.4077, 0.4428], ["O", 0.8341, 0.5894, 0.0078], ["O", 0.641, 0.3363, 0.6579], ["O", 0.1909, 0.3528, 0.2946], ["O", 0.3723, 0.6309, 0.6693]]}, "run_times": ["r²SCAN and HSE06 on the channel's crystal in our DFT code (8 atoms): 44 s on 16 vCPUs (Intel Xeon).", "melt, quench and vibrations of the glass with PET-MAD, 6 runs (112 atoms): 2,210 to 2,856 s each on 4 vCPUs (AMD EPYC).", "r²SCAN relaxation of the glass in our DFT code, 6 runs (112 atoms): 178 to 834 s each on 16 vCPUs (AMD EPYC, Intel Xeon).", "levels of the glass in our DFT code, once with HSE06 and twice with dielectric-dependent PBE0, 6 runs (112 atoms): 197 to 397 s each on 16 vCPUs (AMD EPYC, Intel Xeon).", "melt and quench of the insulator on the channel with PET-MAD, 10 runs (239 atoms): 533 to 1,146 s each on 16 vCPUs (AMD EPYC, Intel Xeon).", "r²SCAN relaxation of the stack in our DFT code, 10 runs (239 atoms): 267 to 587 s each on 16 vCPUs (AMD EPYC, Intel Xeon)."]}